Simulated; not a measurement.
{"formula": "Ba2Ca(BO3)2", "space_group": "C2/m", "property": "point defect", "of": {"defect": "Li on Ca's site"}, "method": {"name": "DD-RSH-CAM supercell at one k-point, with the atoms held where r²SCAN left them after a search in PBEsol, and corrected for its size", "program": "VASP 6.6.1, with our DFT code for the band gap and the permittivities, and pydefect 0.10.1 for the correction", "known_error": "Four deep acceptors' levels were 0.4 to 1.2 eV deeper than measured."}, "notes": ["Charges from +1 to −1 were calculated, in a supercell of 66 atoms whose images lie 9.7 Å apart. There, at one mean-value k-point, away from Γ, VASP relaxed eight defect structures with PBEsol, and then, with r²SCAN, the best at each charge that the defect held. A relaxation stops, often at its first step in the second functional, once it is predicted to gain under 4 meV more in the first or 8 meV in the second, and that gain is counted. One that runs out of steps may have up to 50 meV left. The size correction (after Kumagai and Oba) uses a static permittivity of 10.9 to 13.0 by axis.", "Only the nearest neighbours are listed, so longer bonds may be left out.", "In our tests on nine oxides of Zn, Cd or main-group metals, DD-RSH-CAM's gap was always wider than the measured one, by 0.7 eV on average. So this gap may be too wide, and levels may lie nearer one edge or both than is given.", "The remaining notes are on the crystal's structure and ground state.", "The gap in r²SCAN is typically 20 to 30% too narrow, by our tests."], "caution": "Some of these results are doubtful; see the notes after them.", "values": {"host_band_gap_eV": 7.82, "stable_charges": [0, -1], "further_charges_may_be_stable": true, "transition_levels": [{"charges": "0/-1", "above_valence_band_eV": 2.2, "below_conduction_band_eV": 5.62}]}, "structure": {"cell": {"a": 9.674, "b": 5.446, "c": 6.64, "beta": 119.52}, "sites": [["Ba", "4i", 0.2115, 0, 0.6843], ["Ca", "2a", 0, 0, 0], ["B", "4i", 0.4371, 0, 0.2449], ["O", "4i", 0.2771, 0, 0.1763], ["O", "8j", 0.0176, 0.2805, 0.2733]], "relaxed_in": "r²SCAN", "starting_structure": "a measured one from the Crystallography Open Database"}, "ground_state": {"method": "r²SCAN", "program": "our DFT code", "energy_above_hull_meV_per_atom": 0, "magnetic_order": "none"}, "notes_on_the_results": {"notes": ["VASP then ran DD-RSH-CAM on two of the defect's structures and on the perfect cell, with the atoms held. Those are the states that were stable in r²SCAN or might become so, and the hybrid hasn't tested any other charge. The valence-band top is the perfect cell's highest level, moved by r²SCAN's step from its k-point to the true top, and the gap of 7.8 eV is DD-RSH-CAM's by our DFT code. DD-RSH-CAM's share of exact exchange falls from 100% at short range to 31% at long range, which is the inverse of the crystal's electronic permittivity, and is half way between at 0.3 Å.", "As the Fermi level rises through the gap, the defect's charge goes from 0 to −1. (0/−1) lies 2.20 eV above the valence-band top and 5.62 eV below the conduction-band bottom. No positive state was found to be stable in the gap (but no starting structure put a second hole into the first one's distortion).", "Counting from the valence-band top, the study from r²SCAN's energies, in HSE06's gap of 5.9 eV, has (0/−1) at 1.34 eV. That puts (0/−1) 4.56 eV below HSE06's conduction-band bottom. That study's energy at a charge of 0 isn't plain r²SCAN's, whose self-interaction tends to spread a carrier. The trapped hole's energy is taken from its orbital, as calculated in the same structure without that carrier.", "At a charge of −1, it has 6 O at 2.23 to 2.48 Å, where Ca had 6 O at 2.32 Å. At a charge of 0, with one unpaired electron and 75% of the atoms' spin on one O, it has 5 O at 2.06 to 2.49 Å, where Ca had 6 O at 2.32 Å (of which 1 O is now 2.84 Å away), and lies 0.4 Å off the site.", "At a charge of 0, DD-RSH-CAM leaves a force of 1.8 eV/Å, net of any in the perfect cell, on an atom, so that state might gain up to some tenths of an eV by relaxing. With self-interaction taken out, the study in r²SCAN traps a hole 1.34 eV from the valence-band top, at a charge of 0. Methods can differ by half an eV or more on such a carrier, even on one structure."]}, "run_times": {"this_property": ["Our DFT code, r²SCAN DFPT permittivity and Born charges with their ground state (11 atoms, 60 k-points, further k-points of its own for the field's response): 9 s on 16 vCPUs (AMD EPYC).", "Our DFT code, RPA@r²SCAN dielectric matrix at one q-point with its ground state (11 atoms, 4 k-points, 635 empty bands, 150 eV screening cutoff): 15 s on 16 vCPUs (AMD EPYC).", "Our DFT code, DD-RSH-CAM single point (11 atoms, 36 k-points): 24 s on 16 vCPUs (AMD EPYC).", "Our DFT code, r²SCAN single point (11 atoms, 60 k-points): 13 s on 4 vCPUs (AMD EPYC).", "Our DFT code, HSE06 single point (11 atoms, 36 k-points): 19 s on 16 vCPUs (AMD EPYC).", "Our DFT code, r²SCAN single point with band energies (11 atoms, 135 k-points, bands at 4 k-points): 17 s on 4 vCPUs (AMD EPYC).", "Our DFT code, r²SCAN DFPT Γ-point phonons, permittivity and Born charges with their ground state (11 atoms, 60 k-points, further k-points of its own for the field's response): 18 s on 16 vCPUs (AMD EPYC).", "pydefect, finite-size charge corrections, 16 runs: 2 to 6 s each on 4 vCPUs (AMD EPYC), summing to 53 s.", "Its runs, timed or not, include those on the perfect crystal, and the semilocal search for the defect's structures."]}}